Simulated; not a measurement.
{"material": "amorphous SiO₂/largely crystalline HfO₂ with an oxide layer of 50% Be and 50% C, at 3.6×10¹⁴ cations/cm²", "family": "thinner and thicker dipole layers between amorphous silica and largely crystalline hafnia", "design": {"dopant": "Be", "codopant": "C", "share": 50, "cations": 4}, "added_cations_1e14_per_cm2": {"Be": 1.81, "C": 1.81}, "method": "Learned potentials made this structure. NEP89 quenched the two films, and PET-MAD relaxed them, and then, with every mass set to 25 u, melted the middle of the stack at 5000 K, held it at 3200 K for 4.5 ps, cooled it to 1400 K in 9 ps and then to 100 K, and relaxed it. r²SCAN at 500 eV (PAW, Γ point, dipole correction) then relaxed it for up to 12 steps, towards 0.12 eV/Å. Atoms tagged 0 stayed where the potentials put them, and those tagged 2 moved as one body. The undoped stacks' and crystalline oxides' values were calculated beforehand in the DFT code, with the same PAW files. A threshold shift is the vacuum step of a blank, which is the same stack with a layer of HfO₂, less this stack's. In trials with C alone, at eight cations a cell, no chain of bonds joined the silica to the hafnia in 12 of 16 cells. The shift of such a cell is that of two separate faces with the oxide between them, and not of a bonded gate stack. About half of the carbon was free CO₂. The blank's layer has as many cations as this one. What HSE06 adds to the blank is taken from a blank with eight. No cell was tested for whether bonds still join the silica to the hafnia.", "check_against_measurements": "At this dose the method failed its check. With La, Al and Y, mean shifts from the blank were 0.165 V off, where predicting no shift gives 0.166, though the three came out in the measured order. From the stack with no layer, which wasn't the check's zero, they were 0.05 V off. The measured values were interpolated or scaled from other doses, and the other elements and quantities are unchecked at this one. No measured shift was compared for Be. No measured shift was compared for C.", "limits": "There is no silicon channel, gate metal or fixed charge, and the layer was put at the interface by hand. The potentials have no explicit long-range electrostatics. PET-MAD's energies favour large dipoles more than r²SCAN's do, so it probably exaggerates differences between layers. The slab's free faces can set its gap. The melt's height is fixed by an assumed volume for each oxide, which the added thickness mostly repeats.", "note": "This is one small glass. Its step scatters from glass to glass by 0.6 to 1.2 V, depending on the layer, so only the mean of many is a prediction. A state's shares are as the DFT code divides it among the atoms, and another division would give other shares.", "zero_of_the_shifts": "The blank only adds HfO₂ to HfO₂, which should shift nothing, yet its vacuum step lies 0.21 ± 0.05 V from that of the stack with no layer, for an unknown cause. So the zero of these shifts is unsure by about that much, and those from the blank were mostly more negative than the measured ones. This layer's mean shift is negative from the blank and positive from the stack with no layer, so the calculation doesn't show which way it moves a threshold.", "threshold_shift_of_all_cells_V": {"mean": -0.078, "standard_error": 0.097, "cells": 120, "mean_from_the_stack_with_no_layer": 0.145}, "r2SCAN": {"vacuum_step_hafnia_less_silica_eV": -0.982, "slab_gap_eV": 3.943, "highest_filled_state_shares": {"Si": 0.0, "O": 0.94, "Hf": 0.05, "Be": 0.0, "C": 0.0}, "lowest_empty_state_shares": {"Si": 0.0, "O": 0.39, "Hf": 0.6, "Be": 0.0, "C": 0.01}, "threshold_shift_V": -1.182, "largest_force_left_eV_per_angstrom": 0.079, "dopants": {"Be": {"effective_coordination_number": 2.87, "oxygen_bond_angstrom": 1.535, "share_of_its_oxygens_on_Si": 0.4, "share_of_its_oxygens_on_Hf": 0.6}, "C": {"effective_coordination_number": 1.99, "oxygen_bond_angstrom": 1.16, "share_of_its_oxygens_on_Si": 0.0, "share_of_its_oxygens_on_Hf": 0.25}}, "Si_O_Si_bridges": 45, "oxygens_on_one_Si": 6, "O_O_bonds": 0}, "structure_from_the_learned_potentials": {"cell_angstrom": [10.5, 10.5, 28.0], "elements": "Si Si O O Si O Si O O O O O Si O O O Si O O O O Si O O Si O O O O O Si O O O O O O Si O O Si O O O Si O O O O O O Si O Si O O O Si O Si Si O Si Si Si Si Si O Si O Si O O O O Hf O Hf O O Hf O O Hf Hf Hf O Hf Hf O Hf O O O O O O O O Hf Hf O O O Hf Hf O Hf O O O O O Hf O O Hf Hf O O O Hf O O O O O Hf O O O Hf Hf O O O O Hf Hf Hf O O O O O O O Be C O O C Be O", "tags": "1110110010101001010011110011100110001110111001110010000001111010000001102221222211111211211112222121222122122211211222111121112111222122112121211111111111", "positions_angstrom": [[7.332, 7.21, 12.917], [9.986, 3.664, 11.593], [9.668, 7.818, 9.986], [8.092, 8.083, 7.856], [0.13, 2.489, 9.096], [7.267, 1.985, 12.992], [3.524, 4.917, 7.882], [3.116, 3.634, 6.937], [1.458, 9.275, 9.566], [4.098, 6.416, 5.39], [4.257, 3.097, 11.389], [0.769, 2.7, 5.961], [0.481, 8.507, 10.631], [2.774, 8.664, 6.36], [2.64, 6.227, 7.523], [7.478, 2.069, 9.94], [5.498, 5.743, 6.022], [0.282, 3.634, 10.196], [1.29, 6.825, 5.434], [4.812, 10.078, 5.954], [3.648, 8.436, 10.665], [4.404, 4.599, 10.71], [0.301, 4.501, 12.631], [3.232, 0.574, 10.733], [6.309, 0.128, 6.148], [5.06, 5.32, 7.529], [3.197, 7.579, 13.238], [3.661, 5.818, 11.452], [3.495, 4.454, 9.389], [6.863, 2.955, 7.591], [2.055, 2.389, 6.917], [5.068, 1.85, 9.234], [1.378, 7.381, 11.378], [10.346, 6.828, 7.775], [1.585, 2.335, 8.475], [8.13, 5.674, 8.869], [0.068, 9.753, 11.632], [7.253, 1.512, 11.436], [5.718, 0.842, 11.527], [6.619, 6.899, 5.966], [9.812, 0.626, 11.243], [10.13, 1.065, 9.71], [5.707, 7.094, 12.829], [3.594, 10.123, 8.389], [2.75, 7.057, 6.129], [7.738, 6.65, 11.414], [5.998, 4.863, 10.441], [8.46, 4.167, 11.197], [6.418, 1.572, 5.389], [9.166, 7.465, 5.534], [8.231, 0.223, 11.449], [3.431, 10.082, 6.783], [10.021, 4.987, 6.024], [7.791, 7.989, 6.249], [2.642, 0.963, 6.419], [6.151, 4.342, 5.415], [6.517, 0.387, 7.733], [2.981, 7.275, 11.662], [7.558, 8.826, 13.205], [3.0, 9.697, 9.831], [4.457, 1.63, 10.712], [9.66, 3.036, 7.944], [7.569, 5.334, 10.468], [9.029, 7.041, 8.696], [10.364, 6.546, 6.164], [6.956, 3.012, 5.958], [6.589, 1.735, 8.619], [8.534, 3.008, 5.562], [9.867, 3.431, 6.369], [3.816, 1.619, 13.838], [4.678, 7.81, 13.863], [7.341, 9.453, 5.696], [5.973, 7.376, 22.605], [8.366, 9.125, 20.598], [3.166, 0.375, 22.552], [0.105, 3.861, 16.88], [5.644, 2.126, 20.794], [9.782, 0.372, 21.083], [5.973, 0.376, 22.605], [3.116, 9.127, 20.596], [6.453, 10.384, 13.52], [5.089, 7.282, 15.297], [9.161, 3.88, 18.827], [2.831, 1.924, 18.46], [7.685, 2.655, 14.969], [7.117, 9.125, 22.182], [9.584, 7.364, 18.994], [5.205, 3.891, 17.197], [4.531, 7.376, 21.078], [4.144, 2.074, 16.863], [3.209, 9.154, 18.475], [9.922, 2.039, 12.07], [4.778, 9.213, 17.105], [5.644, 5.625, 20.793], [3.115, 2.127, 20.596], [0.724, 0.372, 22.608], [3.115, 5.629, 20.596], [9.849, 9.112, 16.584], [8.414, 3.876, 22.557], [8.395, 5.801, 18.343], [1.869, 5.623, 22.183], [5.973, 3.877, 22.607], [0.394, 9.124, 20.795], [9.08, 5.464, 16.515], [7.118, 5.625, 22.183], [1.869, 2.123, 22.183], [6.486, 5.366, 17.892], [7.118, 2.124, 22.184], [0.723, 3.874, 22.611], [3.164, 3.875, 22.551], [4.462, 7.339, 18.981], [4.056, 5.58, 16.966], [8.365, 2.127, 20.599], [5.492, 7.173, 17.208], [7.318, 0.052, 18.052], [3.165, 7.376, 22.554], [9.781, 7.373, 21.083], [4.532, 3.876, 21.079], [4.483, 0.463, 18.998], [3.98, 3.832, 18.922], [6.508, 2.431, 17.939], [2.752, 5.854, 18.471], [0.393, 5.623, 20.796], [0.994, 3.865, 15.198], [1.049, 5.211, 17.944], [2.079, 7.663, 17.999], [0.393, 2.124, 20.798], [5.575, 0.592, 17.222], [6.249, 3.779, 15.459], [2.078, 0.131, 18.034], [0.725, 7.373, 22.608], [1.87, 9.122, 22.182], [9.781, 3.873, 21.084], [6.668, 0.722, 15.312], [8.414, 7.376, 22.558], [8.414, 0.374, 22.556], [7.385, 7.738, 17.724], [8.667, 9.122, 18.52], [4.533, 0.377, 21.08], [8.391, 1.952, 18.441], [5.644, 9.126, 20.792], [9.628, 0.376, 18.986], [8.365, 5.628, 20.598], [4.829, 9.444, 13.818], [8.034, 6.467, 14.122], [1.119, 2.576, 17.946], [0.612, 7.958, 15.026], [8.612, 5.43, 15.008], [10.493, 8.516, 15.807], [8.964, 2.34, 16.547], [8.992, 4.022, 14.394], [2.766, 1.127, 13.916], [0.076, 4.122, 14.062], [1.725, 0.627, 13.979]]}, "structure_after_r2SCAN": {"cell_angstrom": [10.5, 10.5, 28.0], "elements": "Si Si O O Si O Si O O O O O Si O O O Si O O O O Si O O Si O O O O O Si O O O O O O Si O O Si O O O Si O O O O O O Si O Si O O O Si O Si Si O Si Si Si Si Si O Si O Si O O O O Hf O Hf O O Hf O O Hf Hf Hf O Hf Hf O Hf O O O O O O O O Hf Hf O O O Hf Hf O Hf O O O O O Hf O O Hf Hf O O O Hf O O O O O Hf O O O Hf Hf O O O O Hf Hf Hf O O O O O O O Be C O O C Be O", "tags": "1110110010101001010011110011100110001110111001110010000001111010000001102221222211111211211112222121222122122211211222111121112111222122112121211111111111", "positions_angstrom": [[7.133, 7.254, 12.92], [9.867, 3.614, 11.602], [9.614, 7.837, 9.985], [8.092, 8.083, 7.856], [0.129, 2.483, 9.1], [7.151, 1.761, 13.012], [3.524, 4.917, 7.882], [3.116, 3.634, 6.937], [1.43, 9.241, 9.507], [4.098, 6.416, 5.39], [4.252, 3.058, 11.371], [0.769, 2.7, 5.961], [0.456, 8.495, 10.59], [2.774, 8.664, 6.36], [2.64, 6.227, 7.523], [7.41, 2.006, 9.995], [5.498, 5.743, 6.022], [0.25, 3.587, 10.249], [1.29, 6.825, 5.434], [4.812, 10.078, 5.954], [3.58, 8.436, 10.701], [4.379, 4.563, 10.687], [0.099, 4.394, 12.739], [3.16, 0.582, 10.691], [6.309, 0.128, 6.148], [5.06, 5.32, 7.529], [2.994, 7.413, 13.225], [3.611, 5.783, 11.394], [3.473, 4.407, 9.368], [6.863, 2.955, 7.591], [2.055, 2.389, 6.917], [5.042, 1.85, 9.191], [1.311, 7.31, 11.279], [10.346, 6.828, 7.775], [1.585, 2.335, 8.475], [8.13, 5.674, 8.869], [0.1, 9.752, 11.596], [7.199, 1.294, 11.443], [5.619, 0.713, 11.468], [6.619, 6.899, 5.966], [9.758, 0.572, 11.169], [10.133, 1.039, 9.659], [5.518, 7.023, 12.885], [3.594, 10.123, 8.389], [2.75, 7.057, 6.129], [7.579, 6.691, 11.42], [5.953, 4.861, 10.398], [8.395, 4.201, 11.166], [6.418, 1.572, 5.389], [9.166, 7.465, 5.534], [8.217, 0.058, 11.301], [3.431, 10.082, 6.783], [10.021, 4.987, 6.024], [7.791, 7.989, 6.249], [2.642, 0.963, 6.419], [6.151, 4.342, 5.415], [6.517, 0.387, 7.733], [2.896, 7.214, 11.625], [7.203, 8.898, 13.179], [2.959, 9.683, 9.816], [4.418, 1.602, 10.656], [9.66, 3.036, 7.944], [7.51, 5.367, 10.459], [9.029, 7.041, 8.696], [10.364, 6.546, 6.164], [6.956, 3.012, 5.958], [6.589, 1.735, 8.619], [8.534, 3.008, 5.562], [9.867, 3.431, 6.369], [3.952, 1.453, 13.741], [4.436, 7.643, 13.928], [7.341, 9.453, 5.696], [5.448, 7.25, 22.67], [7.84, 8.998, 20.662], [2.64, 0.249, 22.617], [-0.362, 3.751, 16.96], [5.119, 1.999, 20.858], [9.257, 0.246, 21.148], [5.447, 0.25, 22.67], [2.591, 9.0, 20.66], [6.001, 10.367, 13.595], [4.81, 7.057, 15.346], [8.667, 3.759, 18.893], [2.35, 1.802, 18.505], [7.313, 2.585, 15.003], [6.592, 8.998, 22.247], [9.088, 7.24, 19.071], [4.736, 3.763, 17.227], [4.006, 7.249, 21.143], [3.669, 1.941, 16.883], [2.716, 9.027, 18.529], [9.745, 1.977, 12.015], [4.295, 9.071, 17.15], [5.119, 5.498, 20.858], [2.59, 2.0, 20.66], [0.198, 0.246, 22.673], [2.59, 5.502, 20.661], [9.438, 8.869, 16.687], [7.888, 3.75, 22.622], [7.909, 5.682, 18.405], [1.344, 5.496, 22.248], [5.448, 3.75, 22.671], [-0.132, 8.998, 20.86], [8.616, 5.38, 16.576], [6.593, 5.498, 22.248], [1.343, 1.997, 22.248], [6.005, 5.226, 17.953], [6.592, 1.998, 22.248], [0.198, 3.747, 22.676], [2.639, 3.749, 22.616], [3.962, 7.21, 19.049], [3.582, 5.457, 17.012], [7.84, 2.0, 20.663], [5.022, 7.039, 17.292], [6.846, -0.073, 18.083], [2.64, 7.25, 22.619], [9.256, 7.247, 21.148], [4.007, 3.75, 21.144], [4.003, 0.336, 19.048], [3.49, 3.705, 18.958], [6.001, 2.299, 18.03], [2.279, 5.719, 18.53], [-0.132, 5.497, 20.861], [0.585, 3.764, 15.312], [0.557, 5.094, 18.046], [1.588, 7.534, 18.067], [-0.133, 1.997, 20.863], [5.102, 0.46, 17.278], [5.833, 3.645, 15.506], [1.598, 0.008, 18.081], [0.2, 7.247, 22.673], [1.345, 8.996, 22.247], [9.256, 3.747, 21.149], [6.246, 0.685, 15.38], [7.889, 7.249, 22.622], [7.889, 0.248, 22.62], [6.896, 7.604, 17.826], [8.185, 8.995, 18.59], [4.007, 0.25, 21.145], [7.889, 1.832, 18.507], [5.118, 9.0, 20.857], [9.122, 0.254, 19.052], [7.84, 5.501, 20.663], [4.49, 9.28, 13.981], [7.883, 6.55, 14.13], [0.632, 2.451, 18.024], [0.376, 7.645, 15.34], [8.269, 5.418, 15.035], [10.18, 8.223, 16.04], [8.493, 2.258, 16.613], [8.608, 3.989, 14.423], [2.865, 1.089, 13.988], [-0.282, 4.044, 14.143], [1.796, 0.73, 14.21]]}, "run_times": ["melt and quench of 2 cells with the learned potential PET-MAD, 64 runs (154 atoms): 2,190 to 4,213 s each on 4 vCPUs (AMD EPYC, Intel Xeon).", "r²SCAN relaxation, 121 runs (154 atoms): 111 to 4,008 s each on 16 vCPUs (AMD EPYC, Intel Xeon).", "HSE06 single point, 4 runs (154 atoms): 328 to 388 s each on 16 vCPUs (AMD EPYC)."]}